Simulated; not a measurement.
{"material": "amorphous SiO₂/largely crystalline HfO₂ with an oxide layer of 75% Eu and 25% Rb", "family": "dipole layers between amorphous silica and largely crystalline hafnia", "design": {"dopant": "Rb", "codopant": "Eu", "share": 75}, "added_cations_1e14_per_cm2": {"Eu": 5.44, "Rb": 1.81}, "method": "Learned potentials made this structure. NEP89 quenched the two films, and PET-MAD relaxed them, and then, with every mass set to 25 u, melted the middle of the stack at 5000 K, held it at 3200 K for 4.5 ps, cooled it to 1400 K in 9 ps and then to 100 K, and relaxed it. r²SCAN in VASP at 420 eV (PAW, Γ point, dipole correction) then relaxed it for up to 12 steps, towards 0.12 eV/Å. Atoms tagged 0 stayed where the potentials put them, and those tagged 2 moved as one body. A threshold shift is the vacuum step of a blank, which is the same stack with a layer of HfO₂, less this stack's. The learned potential is poor for open 4f shells, so it melted Y in place of Eu, and only the DFT relaxation tells the two apart. There Eu is trivalent, with its 4f electrons held in the core, so their levels are left out of the gap. Our DFT code has no PAW file of Eu, Gd or Yb with 4f in the core, so VASP calculated these cells. The undoped ones are our DFT code's.", "check_against_measurements": "This method missed its check: for six elements, differences between mean shifts were 0.32 V off, where 0.25 was allowed and predicting no change gives 0.44. That supports a large change's direction, and not its size. The other quantities are unchecked. No measured shift was compared for Eu. No measured shift was compared for Rb.", "limits": "There is no silicon channel, gate metal or fixed charge, and the layer was put at the interface by hand. The potentials have no explicit long-range electrostatics. PET-MAD's energies favour large dipoles more than r²SCAN's do, so it probably exaggerates differences between layers. The slab's free faces can set its gap. The melt's height is fixed by an assumed volume for each oxide, which the added thickness mostly repeats.", "note": "This is one small glass. Its step scatters from glass to glass by 0.6 to 1.2 V, depending on the layer, so only the mean of many is a prediction. A state's shares are of its weight inside VASP's PAW spheres, and another division would give other shares.", "zero_of_the_shifts": "The blank only adds HfO₂ to HfO₂, which should shift nothing, yet its vacuum step lies 0.26 ± 0.05 V from that of the stack with no layer, for an unknown cause. So the zero of these shifts is unsure by about that much, and those from the blank were mostly more negative than the measured ones.", "threshold_shift_of_all_cells_V": {"mean": -0.809, "standard_error": 0.083, "cells": 127, "mean_from_the_stack_with_no_layer": -0.547}, "r2SCAN": {"vacuum_step_hafnia_less_silica_eV": -1.463, "slab_gap_eV": 4.049, "highest_filled_state_shares": {"O": 0.94, "Si": 0.01, "Hf": 0.02, "Eu": 0.03, "Rb": 0.0}, "lowest_empty_state_shares": {"O": 0.13, "Si": 0.0, "Hf": 0.86, "Eu": 0.01, "Rb": 0.0}, "threshold_shift_V": 0.446, "largest_force_left_eV_per_angstrom": 0.136, "dopants": {"Eu": {"effective_coordination_number": 5.4, "oxygen_bond_angstrom": 2.322, "share_of_its_oxygens_on_Si": 0.53, "share_of_its_oxygens_on_Hf": 0.73}, "Rb": {"effective_coordination_number": 6.54, "oxygen_bond_angstrom": 2.971, "share_of_its_oxygens_on_Si": 0.67, "share_of_its_oxygens_on_Hf": 0.73}}, "Si_O_Si_bridges": 36, "oxygens_on_one_Si": 25, "O_O_bonds": 0}, "structure_from_the_learned_potentials": {"cell_angstrom": [10.5, 10.5, 30.0], "elements": "O Si O O O Si Si Si Si O O Si O O O O Si O O O O O O Si O Si O O O O O Si O O O O Si O O Si O O Si O Si Si O O O Si Si Si Si O Si Si O Si O O O Si Si O O O O O O O O O O Hf O O O Hf Hf Hf O O O Hf O O O O Hf Hf Hf Hf O Hf Hf O O O O O Hf Hf O O O Hf Hf Hf O O O O O O O Hf O O O O O O O Hf O O Hf Hf Hf O O Hf O O O O Hf O O O O O O Hf Eu O O O O O O O Eu Rb Rb Eu Eu Eu Eu O O O", "tags": "100111011111110000011000110101110111101010111000010100011101000001110001222211122121211111112122112221212221222211121112211212122111221122112212111111111111111111", "positions_angstrom": [[3.281, 0.016, 10.069], [4.524, 10.298, 6.134], [1.972, 4.996, 6.68], [4.762, 3.402, 10.71], [0.915, 0.756, 14.874], [6.061, 3.088, 11.626], [3.104, 3.962, 7.251], [10.42, 7.361, 12.686], [5.824, 7.323, 10.346], [1.136, 8.971, 10.164], [9.14, 7.161, 13.704], [2.44, 6.903, 15.413], [1.674, 0.409, 12.169], [7.103, 4.406, 11.181], [4.598, 0.019, 7.772], [3.506, 0.895, 5.471], [0.924, 6.164, 7.146], [7.426, 4.479, 6.528], [9.435, 8.549, 8.844], [1.199, 6.474, 13.008], [8.061, 10.04, 12.545], [1.912, 10.171, 7.076], [0.801, 6.593, 8.715], [9.848, 1.529, 6.479], [10.016, 7.13, 11.075], [6.758, 3.332, 16.761], [3.828, 8.836, 5.91], [6.846, 1.731, 11.239], [4.62, 3.964, 6.584], [2.61, 5.273, 15.223], [4.588, 6.195, 10.343], [0.123, 7.788, 9.69], [3.237, 8.404, 8.429], [5.646, 3.079, 13.177], [6.138, 1.817, 16.619], [0.043, 3.159, 14.658], [2.185, 9.841, 11.095], [7.57, 10.186, 7.728], [5.661, 4.221, 15.973], [2.565, 8.672, 6.955], [9.354, 1.579, 12.31], [9.697, 3.078, 6.885], [6.5, 7.851, 17.519], [6.214, 7.477, 11.875], [9.356, 4.204, 15.13], [2.15, 1.126, 6.354], [9.974, 0.565, 7.792], [9.91, 5.659, 6.762], [6.497, 2.114, 7.115], [3.842, 4.679, 10.239], [7.138, 0.727, 6.544], [8.169, 0.795, 11.509], [8.919, 4.444, 7.234], [8.658, 4.427, 8.852], [4.135, 9.626, 9.057], [7.272, 4.928, 9.6], [5.38, 8.753, 9.698], [1.406, 2.323, 15.084], [6.092, 4.233, 8.73], [3.057, 8.789, 12.004], [2.488, 2.455, 7.25], [8.942, 10.105, 8.61], [6.124, 3.7, 7.186], [1.508, 7.546, 6.472], [8.492, 1.073, 5.699], [7.057, 6.536, 9.56], [8.652, 0.291, 10.037], [8.492, 4.612, 13.867], [3.309, 4.565, 8.716], [6.03, 0.002, 5.598], [0.724, 1.404, 5.622], [2.704, 4.852, 11.323], [3.567, 2.679, 22.711], [5.317, 3.796, 22.992], [0.07, 5.206, 22.51], [5.31, 5.167, 24.461], [1.384, 6.618, 19.797], [7.092, 9.675, 20.265], [7.343, 2.64, 20.081], [7.07, 1.213, 24.102], [7.068, 10.456, 22.52], [9.149, 1.656, 20.194], [1.816, 10.417, 24.474], [4.899, 0.405, 17.236], [7.064, 7.93, 22.702], [9.265, 9.526, 15.282], [0.128, 4.313, 18.503], [10.284, 7.921, 17.708], [4.377, 3.982, 14.468], [3.367, 10.145, 20.334], [0.111, 5.031, 20.314], [1.477, 4.702, 17.162], [3.555, 5.207, 22.51], [9.505, 7.624, 15.815], [8.821, 3.795, 22.995], [8.814, 5.169, 24.462], [9.241, 6.623, 20.235], [1.589, 9.218, 20.912], [8.822, 10.417, 24.472], [5.318, 10.418, 24.475], [5.315, 9.048, 23.002], [3.67, 6.662, 18.888], [3.564, 10.455, 22.518], [4.069, 1.02, 18.945], [0.07, 2.68, 22.713], [3.561, 6.458, 24.096], [1.818, 3.797, 22.998], [0.245, 0.608, 20.557], [0.069, 10.457, 22.514], [0.063, 7.931, 22.706], [5.321, 2.36, 24.521], [1.81, 7.61, 24.525], [1.636, 2.791, 16.64], [5.228, 9.349, 20.884], [6.801, 0.81, 19.322], [3.569, 1.21, 24.102], [6.097, 9.386, 17.181], [3.077, 4.679, 18.453], [2.109, 1.312, 20.517], [1.82, 2.359, 24.529], [5.315, 7.607, 24.524], [6.985, 3.644, 18.378], [5.559, 3.411, 20.804], [7.062, 6.46, 24.091], [8.607, 4.122, 20.804], [7.06, 5.206, 22.506], [9.763, 10.463, 13.558], [8.815, 9.048, 22.998], [0.069, 1.208, 24.102], [0.44, 10.106, 18.839], [5.212, 6.905, 17.616], [0.001, 8.076, 19.708], [7.071, 2.681, 22.708], [8.811, 7.61, 24.522], [1.156, 8.021, 15.342], [2.403, 6.879, 17.078], [1.813, 9.048, 22.999], [3.563, 7.93, 22.711], [3.359, 10.319, 16.126], [1.69, 3.93, 20.929], [1.814, 5.168, 24.472], [8.819, 2.36, 24.528], [9.037, 9.316, 20.819], [0.063, 6.462, 24.095], [3.458, 3.112, 20.01], [0.33, 8.934, 12.923], [2.799, 2.644, 14.321], [8.282, 3.428, 16.149], [4.968, 6.285, 20.256], [3.474, 7.729, 14.507], [7.626, 7.299, 16.485], [7.13, 8.011, 19.081], [7.092, 6.088, 13.232], [9.092, 0.993, 17.216], [0.185, 3.893, 11.693], [2.437, 9.716, 13.969], [3.328, 6.663, 12.423], [7.061, 5.916, 20.345], [1.736, 9.193, 17.261], [3.265, 8.78, 18.834], [10.161, 5.426, 15.935], [4.934, 5.583, 13.515]]}, "structure_after_r2SCAN": {"cell_angstrom": [10.5, 10.5, 30.0], "elements": "O Si O O O Si Si Si Si O O Si O O O O Si O O O O O O Si O Si O O O O O Si O O O O Si O O Si O O Si O Si Si O O O Si Si Si Si O Si Si O Si O O O Si Si O O O O O O O O O O Hf O O O Hf Hf Hf O O O Hf O O O O Hf Hf Hf Hf O Hf Hf O O O O O Hf Hf O O O Hf Hf Hf O O O O O O O Hf O O O O O O O Hf O O Hf Hf Hf O O Hf O O O O Hf O O O O O O Hf Eu O O O O O O O Eu Rb Rb Eu Eu Eu Eu O O O", "tags": "100111011111110000011000110101110111101010111000010100011101000001110001222211122121211111112122112221212221222211121112211212122111221122112212111111111111111111", "positions_angstrom": [[3.269, 0.099, 9.969], [4.524, 10.298, 6.134], [1.972, 4.996, 6.68], [4.661, 3.368, 10.652], [0.563, 0.631, 14.788], [5.935, 3.024, 11.6], [3.104, 3.962, 7.251], [10.384, 7.382, 12.698], [5.778, 7.295, 10.377], [1.124, 9.035, 10.045], [9.011, 7.205, 13.57], [1.857, 6.721, 14.98], [1.584, 0.579, 11.935], [7.031, 4.247, 11.152], [4.598, 0.019, 7.772], [3.506, 0.895, 5.471], [0.924, 6.164, 7.146], [7.426, 4.479, 6.528], [9.435, 8.549, 8.844], [1.136, 6.494, 13.272], [7.826, 9.83, 12.394], [1.912, 10.171, 7.076], [0.801, 6.593, 8.715], [9.848, 1.529, 6.479], [10.203, 7.084, 11.08], [6.444, 3.136, 16.6], [3.828, 8.836, 5.91], [6.666, 1.614, 11.247], [4.62, 3.964, 6.584], [2.279, 5.056, 14.992], [4.559, 6.182, 10.237], [0.148, 7.796, 9.663], [3.237, 8.404, 8.429], [5.372, 3.025, 13.115], [5.984, 1.581, 16.428], [-0.233, 3.085, 14.589], [2.13, 9.954, 10.954], [7.57, 10.186, 7.728], [5.232, 3.955, 15.921], [2.565, 8.672, 6.955], [9.083, 1.411, 12.481], [9.697, 3.078, 6.885], [6.085, 7.558, 17.14], [5.874, 7.424, 11.974], [9.04, 4.12, 14.971], [2.15, 1.126, 6.354], [9.974, 0.565, 7.792], [9.91, 5.659, 6.762], [6.497, 2.114, 7.115], [3.798, 4.688, 10.234], [7.138, 0.727, 6.544], [7.991, 0.686, 11.493], [8.919, 4.444, 7.234], [8.658, 4.427, 8.852], [4.135, 9.626, 9.057], [7.267, 4.875, 9.647], [5.371, 8.743, 9.726], [1.104, 2.19, 14.98], [6.092, 4.233, 8.73], [2.996, 8.938, 11.908], [2.488, 2.455, 7.25], [8.942, 10.105, 8.61], [6.124, 3.7, 7.186], [1.508, 7.546, 6.472], [8.492, 1.073, 5.699], [7.085, 6.505, 9.734], [8.636, 0.316, 10.037], [8.221, 4.591, 13.705], [3.309, 4.565, 8.716], [6.03, 0.002, 5.598], [0.724, 1.404, 5.622], [2.68, 4.926, 11.348], [3.183, 2.269, 22.412], [4.933, 3.386, 22.693], [-0.314, 4.796, 22.211], [4.926, 4.757, 24.162], [0.988, 6.243, 19.517], [6.748, 9.34, 19.936], [6.942, 2.243, 19.88], [6.686, 0.803, 23.802], [6.683, 10.046, 22.22], [8.615, 1.104, 20.056], [1.432, 10.007, 24.174], [4.746, 0.226, 17.13], [6.68, 7.52, 22.403], [8.825, 9.424, 15.321], [-0.255, 3.99, 18.21], [9.8, 7.636, 17.58], [4.02, 3.879, 14.361], [3.004, 9.817, 20.089], [-0.282, 4.671, 20.028], [1.122, 4.581, 16.943], [3.171, 4.797, 22.211], [9.161, 7.491, 15.734], [8.436, 3.385, 22.696], [8.429, 4.76, 24.163], [8.858, 6.238, 19.986], [1.198, 8.857, 20.633], [8.438, 10.007, 24.172], [4.933, 10.008, 24.176], [4.93, 8.638, 22.703], [3.301, 6.39, 18.557], [3.18, 10.045, 22.219], [3.733, 0.712, 18.789], [-0.315, 2.27, 22.413], [3.176, 6.048, 23.796], [1.433, 3.387, 22.699], [-0.134, 0.234, 20.312], [-0.316, 10.047, 22.215], [-0.321, 7.521, 22.406], [4.937, 1.95, 24.222], [1.425, 7.2, 24.226], [1.407, 2.636, 16.506], [4.898, 9.029, 20.587], [6.351, 0.457, 18.95], [3.184, 0.8, 23.802], [5.681, 9.078, 16.788], [2.708, 4.452, 18.191], [1.705, 0.943, 20.283], [1.436, 1.95, 24.23], [4.931, 7.197, 24.224], [6.655, 3.412, 18.233], [5.191, 3.065, 20.548], [6.678, 6.05, 23.792], [8.272, 3.658, 20.532], [6.676, 4.796, 22.207], [9.401, 10.212, 13.593], [8.431, 8.638, 22.699], [-0.315, 0.799, 23.803], [0.072, 9.811, 18.588], [4.83, 6.577, 17.284], [-0.372, 7.714, 19.512], [6.687, 2.271, 22.409], [8.426, 7.2, 24.223], [0.611, 7.876, 15.241], [1.92, 6.627, 16.77], [1.429, 8.638, 22.7], [3.178, 7.521, 22.412], [3.149, 10.362, 16.039], [1.252, 3.537, 20.652], [1.43, 4.758, 24.173], [8.434, 1.95, 24.229], [8.643, 8.892, 20.553], [-0.321, 6.052, 23.796], [3.063, 2.804, 19.703], [0.258, 8.979, 12.853], [2.498, 2.372, 14.155], [7.936, 3.376, 15.97], [4.549, 6.001, 19.952], [3.009, 7.774, 14.486], [7.13, 7.005, 15.978], [6.772, 7.729, 18.673], [6.818, 6.237, 13.586], [9.014, 1.081, 17.069], [0.405, 3.34, 11.592], [2.416, 10.04, 13.81], [3.397, 6.8, 12.366], [6.649, 5.487, 19.961], [1.466, 9.025, 16.982], [2.923, 8.462, 18.603], [9.814, 5.347, 15.778], [4.698, 5.554, 13.652]]}, "run_times": ["melt and quench of 2 cells with the learned potential PET-MAD, 64 runs (162 atoms): 2,958 to 5,435 s each on 4 vCPUs (AMD EPYC, Intel Xeon).", "r²SCAN relaxation in VASP, 127 runs (162 atoms): 1,085 to 6,194 s each on 16 vCPUs (AMD EPYC, Intel Xeon).", "HSE06 single point in VASP, 4 runs (162 atoms): 1,265 to 1,934 s each on 16 vCPUs (AMD EPYC, Intel Xeon)."]}